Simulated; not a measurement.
{"formula": "Y2Fe12As7", "space_group": "P-6", "property": "orbital make-up of the electronic states", "method": {"name": "r²SCAN, with Löwdin's projections of the states", "program": "our DFT code", "known_error": "In our tests on 61 crystals, our DFT code and VASP agreed within 0.05 eV on a centre and 1 point on a share nine times in ten, but another choice of orbitals often changes a share by 10 to 60% of itself, and typically moves a centre by 0.1 eV, or by 0.3 for an early metal's d and 0.7 for a metal's p."}, "notes": ["Our DFT code projects the states on free atoms' orbitals, made orthogonal by Löwdin's method, and our own script averages over energy, so counts and shares are approximate.", "A shell's centre is the mean energy of the middle 80% of its filled states, over all its element's atoms, and its marks are the means around their 10% and 90% points. Its count includes its share of the bonds, so a formally empty shell has one too.", "Energies are from the Fermi level, and states are counted down to −12 eV, or −17 for Y 4d, As 4s and As 4p. A shell may have gaps between its marks, so its centre is a mean and needn't be a level. Weight in a distant band can pull a mark far out, and the centre too.", "Densities of states are of both spins, and are converged to about 5%, except beside narrow peaks and in dips. Those at the Fermi level are averaged over about 0.1 eV, so beside a steep edge they take in its tail.", "The rest of the states lies in shells that aren't named, such as most elements' outer s, or in no orbital, as between the atoms. Most metals' empty p shells aren't projected on, so their neighbours' counts and shares take in part of that weight.", "The d shell of Y is wide enough to take in part of the neighbours' states, so its weight in the filled states and at the Fermi level can be too high.", "The remaining notes are on the crystal's structure and ground state.", "r²SCAN puts the magnetic metals Cr, Fe and Co too low in energy beside many of their compounds, so one that has been made can seem unstable, most of all where that element is among its competing phases.", "r²SCAN can give a metal moments that are too large, or that the real one lacks, and can choose the wrong order."], "caution": "The crystal's structure or ground state is in some doubt; see the notes after the results.", "structure": {"cell": {"a": 9.844, "c": 3.723}, "sites": [["Y", "1a", 0, 0, 0], ["Y", "1d", "1/3", "2/3", 0.5], ["Fe", "3j", 0.1042, 0.3732, 0], ["Fe", "3j", 0.3877, 0.2154, 0], ["Fe", "3k", 0.0511, 0.7542, 0.5], ["Fe", "3k", 0.5258, 0.1194, 0.5], ["As", "1e", "2/3", "1/3", 0], ["As", "3j", 0.0777, 0.6053, 0], ["As", "3k", 0.2395, 0.0404, 0.5]], "relaxed_in": "r²SCAN", "starting_structure": "a guess, made by putting other elements into another crystal's structure, and relaxing or resizing it with learned potentials"}, "values": {"filled_shells": {"Y 4d": {"electrons_per_atom": 2.4, "centre_eV": -3.42, "lower_mark_eV": null, "upper_mark_eV": -0.8}, "Fe 3d": {"electrons_per_atom": 6.7, "centre_eV": -3.07, "lower_mark_eV": -5.1, "upper_mark_eV": -1.0}, "As 4s": {"electrons_per_atom": 1.6, "centre_eV": -12.61, "lower_mark_eV": -13.4, "upper_mark_eV": -8.6}, "As 4p": {"electrons_per_atom": 4.1, "centre_eV": -4.77, "lower_mark_eV": -6.9, "upper_mark_eV": -1.6}}, "states_at_the_fermi_level_per_eV_per_atom": 0.52, "mean_states_per_eV_per_atom_in_ranges_from_the_fermi_level": {"−1.5 to 0 eV": 0.62, "−0.3 to 0 eV": 0.47, "0 to 0.3 eV": 0.53, "0 to 1.5 eV": 0.93}, "shares_at_the_fermi_level_percent": {"Fe 3d": 75, "As 4p": 12, "Y 4d": 6, "As 4s": 1, "the rest": 6}, "states_at_the_fermi_level_per_eV_per_atom_of_its_element": {"Y 4d": 0.33, "Fe 3d": 0.69, "As 4s": 0.018, "As 4p": 0.19}}, "ground_state": {"method": "r²SCAN", "program": "our DFT code", "energy_above_hull_meV_per_atom": 99, "magnetic_order": "antiferromagnetic", "kind_of_order_is_decided_in_this_method": false}, "notes_on_the_results": {"notes": ["Part of Y 4d lies far down, among the s bands, which pull its lower mark down to −9.9 eV, so that isn't given as a value.", "Within 1.5 eV of the Fermi level the density of states, per eV and atom and averaged over about 0.1 eV, is highest (1.33) at +0.85 eV. Within 1.5 eV of the Fermi level it is lowest (0.43) at −0.55 eV.", "The remaining notes are on the crystal's structure and ground state.", "The magnetic order is undecided, since the lowest states are too close to rank with confidence.", "A non-collinear magnetic order, of which none was calculated, is likely to be lower.", "In its magnetic order, a distortion strains the crystal by up to 0.4% and shifts atoms by up to 0.04 Å, which is averaged out in the structure that is given."]}, "run_times": {"this_property": ["Our DFT code, r²SCAN single point with density of states (42 atoms, 120 k-points, 504-point k-mesh for the density of states, spin-polarised): 60 min on 16 vCPUs (Intel Xeon)."]}}